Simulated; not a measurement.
{"formula": "BaIn3Bi4", "space_group": "C2/m", "property": "optical response and colour of a metal", "method": {"name": "r²SCAN+rVV10", "program": "dft", "known_error": "In our tests on 21 metals, its reflectance near 633 nm missed the measured one by 4 percentage points in the median, but by 19 to 28 in copper, TiN and AuAl₂, and in an earlier test by 38 in VN."}, "notes": ["The spectrum is that of independent particles, without local fields or spin–orbit coupling. The free electrons' damping isn't calculated, but taken as 0.1 eV. The transitions between bands are smeared by 0.1 eV, and their lifetimes, which would smooth peaks and dips, are left out.", "A reflectance is a flat surface's at normal incidence, and the colour is that of its mirror reflection in daylight. They and ε are means over polarisations. The film is free-standing and has that mean ε, and the sunlight is AM1.5G. The sphere is far smaller than the wavelength, and a value for a range is a mean over photon energy.", "The lowest plasmon is taken as the first energy at which ε₁ rises through zero with an ε₂ under 2, or under 5 if that zero is sharp. The strongest peak of energy loss can lie far higher. Over 8 eV ε₁ often grazes zero, so the plasmon can be many eV wide, and another zero could have counted. Its energy hasn't been tested against measurement."], "caution": "The crystal's structure or ground state is in some doubt; see the notes after the results.", "values": {"unscreened_plasma_energy_of_free_electrons_eV": 4.16, "least_unscreened_plasma_energy_over_polarisations_eV": 3.35, "polarisation_of_plasmon_and_onset": "in the direction in which the crystal conducts best", "lowest_plasmon_eV": 10.56, "interband_onset_eV": null, "reflectance_percent": {"450 nm": 64, "550 nm": 65, "633 nm": 67, "650 nm": 67}, "permittivity_at_633_nm": {"ε1": -11, "ε2": 26}, "interband_ε2": {"0.5 eV": 87, "0.75 eV": 63, "1 eV": 45, "1.25 eV": 44, "1.5 eV": 36, "2 eV": 25, "3 eV": 14, "5 eV": 4.6}, "plasmonic_quality_−ε1/ε2_at_633_nm": 0.43, "colour_CIELAB": {"L*": 85, "a*": 1, "b*": 1, "C*": 2}, "sunlight_absorbed_by_an_opaque_piece_percent": 33, "daylight_through_a_10_nm_film_percent": 19, "width_of_hyperbolic_range_eV": 0.0, "absorption_of_a_small_sphere_in_water_um2_per_um3": {"400 to 700 nm": 13, "700 to 1350 nm": 3.5}, "mean_interband_ε2_from_800_to_2500_nm": 52}, "structure": {"cell": {"a": 14.594, "b": 5.407, "c": 6.757, "beta": 102.03}, "sites": [["Ba", "2a", 0, 0, 0], ["In", "2d", 0, 0.5, 0.5], ["In", "4i", 0.3375, 0, 0.693], ["Bi", "4i", 0.1312, 0, 0.5423], ["Bi", "4i", 0.3087, 0, 0.1181]], "relaxed_in": "r²SCAN+rVV10", "starting_structure": "a calculated one from the Alexandria database"}, "ground_state": {"method": "r²SCAN+rVV10", "program": "dft", "energy_above_hull_meV_per_atom": 112, "magnetic_order": "none"}, "notes_on_the_results": {"notes": ["The free electrons' plasma energy is 4.16 eV (4.9 along b, 4.1 at 28° from a and 3.3 at 16° from c). The plasmon is given for light polarised in the direction in which the crystal conducts best. With the transitions between bands, the lowest plasmon lies at 10.56 eV, where that polarisation's ε₁ rises through zero and ε₂, with the free electrons' part, is 0.41.", "For light polarised in the direction in which the crystal conducts best, the ε₂ of the transitions between bands is already over 1 at 0.3 eV, the lowest energy that is looked at, so no onset is given. A clear window, in which it stays under 1 just above the plasmon, is looked for only where the plasmon lies under 5 eV.", "At 633 nm, by axis, ε is −18 + 22i along b, −12 + 30i at 46° from a and −3.1 + 26i at 34° from c. Depending on the polarisation, the reflectance runs from 60 to 73%, a contrast of 13 points.", "The absorption of a small sphere of it in water has no strong, clear peak between 0.5 and 5 eV, but rises to 97 μm² per μm³ by 5 eV. The sphere's plasmon needs ε₁ near −3.5 and a small ε₂.", "From 0.76 eV to 1.47 eV, ε₁ is negative for one polarisation and positive for another. But to count as hyperbolic it has to be larger in size than ε₂ in both, and no such range is 0.05 eV wide. Within that stretch it comes nearest at 1.08 eV, where ε is −27 + 52i along b and 9.9 + 36i at 24° from c.", "The remaining notes are on the crystal's structure and ground state.", "The crystal's relaxation moved far from the starting structure."]}, "run_times": {"this_property": ["r²SCAN+rVV10 single point with independent-particle optics (8 atoms, 240 k-points, 120-point k-mesh for the optics, 131 bands, k·p interpolation between the k-points): 37 s on 16 vCPUs (AMD EPYC)."]}}